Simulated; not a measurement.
{"material": "InBi on AlGaN₂(0001)", "family": "contacts to nitride semiconductors", "design": {"semiconductor": "AlGaN2", "face": "(0001)", "contact": "InBi"}, "name": "InBi on AlGaN₂(0001)", "semiconductor": "AlGaN2", "semiconductor_face": "(0001)", "contact": "InBi", "contact_structure": "relaxed from COD 9008957", "contact_space_group": "P4/nmm", "spin": "none, so any magnetic order is left out", "terminating_element": null, "segregated_element": null, "method": "Periodic cells of alternating semiconductor and contact, each with two interfaces and its own orientation of the contact, which takes the strain. The learned potential PET-MAD chose each cell's endings and arrangement. Our DFT code then relaxed all but the semiconductor's middle in r²SCAN (PAW, 480 eV). A barrier joins r²SCAN's Fermi level to the bulk's HSE06 band edges through the electrostatic potential in that middle, with spin–orbit coupling in the valence edge. It is the named face's, and the interface energy is the mean of that face's and the opposite one's. The interface energy is against the bulk semiconductor and the strained contact, whose strain energy is the learned potential's, at the chemical potentials given, which are in the middle of any range that is left free, and against the pure element for any added atoms. That with no reservoir has each cell at the potentials that favour it least, of those that the two crystals allow with the difference between the two mixed elements held as given. A relaxation has settled once its forces are under 0.12 eV/Å and the next step promises under 0.03 eV, or once they are under 0.35 eV/Å and two steps have gained under 0.03 eV.", "check_against_measurements": {"summary": "This method failed its comparison with measurements on such contacts. Against published electron barriers of 13 contacts on GaN and AlN, it was 1.16 eV off (root mean square), though studies of n-type and p-type layers differ by more than that among themselves. Within one study, the difference between two contacts was 1.00 eV off, which is worse than the 0.42 eV of predicting none. AlGaN₂, BN, most compounds and interface energies are unchecked. That comparison came before the search was made to favour stoichiometric faces, and a rerun of most of its cases was still worse than predicting none. The calculated gaps of GaN and AlN are 3.15 and 5.61 eV, against a measured 3.43 (Liu et al., MRS Proceedings) and 6.02 (Physical Review B 82, 075208, 2010). So these values are this method's, and aren't known to be a real contact's.", "properties": {}}, "notes": ["with one cell, the barrier is that of the arrangement found, and another search could give a different one", "across this face the ordered alloy is a stack of pure planes, and each face is tried with only three of its four endings, so which parent compound's layer the contact meets, and a surplus of up to a plane, needn't be a preference", "on this polar face the barrier is rough, as the potential's slope in the semiconductor's middle is followed in a straight line to the face", "every interface is clean and at 0 K; the search lets the outer 3 to 4 Å of each crystal mix, which for a reactive metal can take up most or all of the contact, as that may be only 11 Å thick", "the search is short and can miss the lowest arrangement, and the barriers have no image lowering or band bending", "the k-mesh is shifted to leave out the zone's centre, so states at a band's very edge aren't sampled; a negative barrier means that the Fermi level lies in the band, and its size is rough", "VASP supplied the band edges' small steps from the k-mesh to the true extrema, and the spin–orbit shift", "the two mixed elements' chemical potentials differ as the energies of formation of AlN and GaN do, or as nearly as the contact allows", "in choosing the cells, any more or less N than a stoichiometric face has was priced at whichever end of the semiconductor's range of chemical potentials favours it least", "AlGaN₂ is an ordered crystal, which stands for the alloy with equal parts", "the search could add or remove outer atoms, so the element that meets the contact needn't be the one that usually ends this face"], "electron_barrier_eV": 1.51, "hole_barrier_eV": 2.68, "hse06_band_gap_eV": 4.18, "interface_energy_J_per_m2": 1.28, "interface_energy_with_no_reservoir_J_per_m2": 1.3, "values_are": "means over the cells", "cells_without_a_result": 0, "barrier_standard_error_eV": 0.27, "barrier_standard_error_is": "from the 0.27 eV by which such a contact's cells usually scatter", "chemical_potentials_against_the_elements_eV": {"Al": -2.6, "Ga": -0.65, "N": -0.65, "In": -0.03, "Bi": -0.03}, "cells": [{"contact_face": "(100)", "contact_strains_percent": [1.9, -3.0], "area_angstrom2": 51.4, "formula": "Al24Bi12Ga30In16N54", "electron_barrier_eV": 1.51, "hole_barrier_eV": 2.68, "interface_energy_J_per_m2": 1.28, "rough_electron_barrier_at_the_opposite_face_eV": 2.19, "k_mesh": [6, 4, 1], "largest_force_eV_per_angstrom": 0.112, "relaxation_settled": true, "thickest_mixed_layer_angstrom": 0.0, "contact_atoms": 28, "contact_atoms_over_3.6_angstrom_from_the_semiconductors": 18, "structure_from_the_learned_potential": {"lattice_angstrom": [[0.0, 5.448, 0.0], [-9.436, 0.0, 0.0], [4.529, 1.668, 40.046]], "species": ["Bi", "In", "In", "In", "Bi", "In", "In", "In", "N", "N", "N", "N", "N", "N", "Ga", "Ga", "Ga", "Ga", "Ga", "Ga", "N", "N", "N", "N", "N", "N", "Al", "Al", "Al", "Al", "Al", "Al", "N", "N", "N", "N", "N", "N", "Ga", "Ga", "Ga", "Ga", "Ga", "Ga", "N", "N", "N", "N", "N", "N", "Al", "Al", "Al", "Al", "Al", "Al", "N", "N", "N", "N", "N", "N", "Ga", "Ga", "Ga", "Ga", "Ga", "Ga", "N", "N", "N", "N", "N", "N", "Al", "Al", "Al", "Al", "Al", "Al", "N", "N", "N", "N", "N", "N", "Ga", "Ga", "Ga", "Ga", "Ga", "Ga", "N", "N", "N", "N", "N", "N", "Al", "Al", "Al", "Al", "Al", "Al", "N", "N", "N", "Ga", "N", "N", "N", "Ga", "Ga", "Ga", "Ga", "Ga", "Bi", "In", "In", "Bi", "In", "In", "Bi", "Bi", "In", "In", "Bi", "Bi", "Bi", "Bi", "In", "In", "In", "In", "Bi", "Bi"], "cartesian_positions_angstrom": [[-0.073, 1.725, -15.064], [-5.389, 1.319, -15.378], [-4.75, 2.796, -12.71], [-6.352, 5.43, -12.764], [-3.133, 0.017, -12.763], [-9.38, 5.268, -12.669], [-1.673, 2.768, -12.728], [-7.743, 2.761, -12.77], [-4.721, 2.721, -10.494], [-6.286, 0.003, -10.519], [-3.146, 5.443, -10.498], [-9.437, 0.004, -10.473], [-1.577, 2.719, -10.521], [-7.867, 2.723, -10.532], [-4.735, 4.535, -9.851], [-3.148, 1.828, -9.847], [-6.298, 1.812, -9.861], [-1.562, 4.53, -9.842], [-7.853, 4.536, -9.854], [-9.432, 1.823, -9.868], [-4.717, 4.541, -7.898], [-3.144, 1.812, -7.897], [-6.292, 1.816, -7.901], [-1.575, 4.537, -7.894], [-7.86, 4.537, -7.898], [0.0, 1.819, -7.904], [-7.864, 2.723, -7.317], [-6.291, 5.45, -7.316], [-4.72, 2.723, -7.318], [-1.571, 2.72, -7.313], [-3.146, 5.446, -7.311], [0.003, 5.45, -7.322], [-6.291, 5.448, -5.428], [-7.865, 2.724, -5.43], [-3.146, 5.448, -5.427], [-4.719, 2.724, -5.43], [-0.001, 0.0, -5.432], [-1.573, 2.724, -5.427], [-7.865, 4.54, -4.759], [-9.436, 1.816, -4.758], [-4.719, 4.54, -4.758], [-6.292, 1.817, -4.758], [-1.572, 4.541, -4.758], [-3.146, 1.817, -4.757], [-7.864, 4.54, -2.798], [-9.436, 1.816, -2.798], [-4.718, 4.54, -2.798], [-6.291, 1.816, -2.798], [-1.573, 4.54, -2.798], [-3.145, 1.816, -2.798], [-6.291, 5.448, -2.226], [-7.864, 2.724, -2.226], [-3.145, 5.448, -2.226], [-4.718, 2.724, -2.226], [0.0, 0.0, -2.226], [-1.573, 2.724, -2.226], [-6.291, 5.448, -0.334], [-7.864, 2.724, -0.334], [-3.145, 5.448, -0.334], [-4.718, 2.724, -0.334], [0.0, 0.0, -0.334], [-1.573, 2.724, -0.334], [-7.864, 4.54, 0.334], [-9.436, 1.816, 0.334], [-4.718, 4.54, 0.334], [-6.291, 1.816, 0.334], [-1.573, 4.54, 0.334], [-3.145, 1.816, 0.334], [-7.864, 4.54, 2.3], [-9.436, 1.816, 2.3], [-4.718, 4.54, 2.3], [-6.291, 1.816, 2.3], [-1.573, 4.54, 2.3], [-3.145, 1.816, 2.3], [-6.291, 5.448, 2.872], [-7.864, 2.724, 2.872], [-3.145, 5.448, 2.872], [-4.718, 2.724, 2.872], [0.0, 0.0, 2.872], [-1.573, 2.724, 2.872], [-6.286, 5.447, 4.778], [-7.865, 2.724, 4.777], [-3.147, 5.452, 4.778], [-4.708, 2.725, 4.773], [-0.007, -0.002, 4.778], [-1.584, 2.725, 4.773], [-7.864, 4.547, 5.405], [-9.45, 1.821, 5.404], [-4.708, 4.535, 5.427], [-6.279, 1.822, 5.404], [-1.584, 4.536, 5.428], [-3.146, 1.813, 5.446], [-0.014, 1.825, 7.378], [-6.275, 1.823, 7.378], [-4.706, 4.531, 7.411], [-1.584, 4.529, 7.412], [-3.146, 1.811, 7.441], [-7.864, 4.553, 7.405], [-7.863, 2.709, 7.874], [-6.264, 0.015, 7.904], [-0.028, 0.016, 7.905], [-4.718, 2.723, 7.99], [-1.574, 2.722, 7.992], [-3.145, 5.441, 7.994], [-7.865, 2.724, 9.775], [-6.278, 0.02, 9.819], [-0.016, 0.021, 9.82], [-7.866, 4.551, 10.156], [-4.739, 2.712, 9.926], [-3.148, 5.425, 9.914], [-1.555, 2.712, 9.928], [-6.328, 1.814, 10.55], [-9.402, 1.814, 10.552], [-4.736, 4.534, 10.594], [-1.559, 4.535, 10.594], [-3.147, 1.794, 10.609], [-7.865, 2.03, 12.986], [-5.271, 5.361, 13.136], [-1.045, 5.359, 13.137], [-3.152, 2.179, 13.376], [-7.88, 0.297, 15.52], [-3.164, 0.14, 15.662], [-5.592, 3.754, 15.738], [-0.746, 3.747, 15.725], [-5.55, 0.217, 18.112], [-0.731, 0.234, 18.066], [-7.846, 2.205, 18.061], [-3.128, 2.114, 17.961], [-5.642, 3.804, 20.592], [-0.78, 3.734, 20.461], [-7.944, 0.36, 20.577], [-3.164, 0.123, 20.345], [-5.396, 0.21, 23.079], [-0.75, 0.075, 23.11], [-7.744, 2.094, 23.063], [-3.065, 2.125, 22.608]]}, "structure_relaxed_in_r2scan": {"lattice_angstrom": [[0.0, 5.448, 0.0], [-9.436, 0.0, 0.0], [4.51, 1.737, 40.16]], "species": ["Bi", "In", "In", "In", "Bi", "In", "In", "In", "N", "N", "N", "N", "N", "N", "Ga", "Ga", "Ga", "Ga", "Ga", "Ga", "N", "N", "N", "N", "N", "N", "Al", "Al", "Al", "Al", "Al", "Al", "N", "N", "N", "N", "N", "N", "Ga", "Ga", "Ga", "Ga", "Ga", "Ga", "N", "N", "N", "N", "N", "N", "Al", "Al", "Al", "Al", "Al", "Al", "N", "N", "N", "N", "N", "N", "Ga", "Ga", "Ga", "Ga", "Ga", "Ga", "N", "N", "N", "N", "N", "N", "Al", "Al", "Al", "Al", "Al", "Al", "N", "N", "N", "N", "N", "N", "Ga", "Ga", "Ga", "Ga", "Ga", "Ga", "N", "N", "N", "N", "N", "N", "Al", "Al", "Al", "Al", "Al", "Al", "N", "N", "N", "Ga", "N", "N", "N", "Ga", "Ga", "Ga", "Ga", "Ga", "Bi", "In", "In", "Bi", "In", "In", "Bi", "Bi", "In", "In", "Bi", "Bi", "Bi", "Bi", "In", "In", "In", "In", "Bi", "Bi"], "cartesian_positions_angstrom": [[0.034, 1.745, -15.043], [-5.535, 1.364, -15.45], [-4.74, 2.779, -12.697], [-6.35, 5.434, -12.747], [-3.164, -0.012, -12.81], [-9.4, 5.268, -12.676], [-1.653, 2.76, -12.715], [-7.729, 2.786, -12.742], [-4.718, 2.725, -10.472], [-6.287, 0.004, -10.497], [-3.146, 5.444, -10.504], [-9.435, 0.007, -10.463], [-1.574, 2.723, -10.499], [-7.862, 2.725, -10.504], [-4.73, 4.539, -9.851], [-3.146, 1.822, -9.854], [-6.294, 1.814, -9.857], [-1.565, 4.537, -9.849], [-7.856, 4.54, -9.853], [-9.431, 1.822, -9.865], [-4.716, 4.543, -7.881], [-3.143, 1.812, -7.885], [-6.292, 1.816, -7.881], [-1.576, 4.539, -7.883], [-7.86, 4.539, -7.881], [0.001, 1.821, -7.885], [-7.864, 2.724, -7.318], [-6.291, 5.45, -7.318], [-4.718, 2.723, -7.323], [-1.571, 2.722, -7.318], [-3.145, 5.447, -7.313], [0.002, 5.451, -7.326], [-6.29, 5.448, -5.419], [-7.863, 2.724, -5.418], [-3.145, 5.448, -5.417], [-4.717, 2.724, -5.422], [-0.0, 0.0, -5.424], [-1.573, 2.724, -5.42], [-7.864, 4.541, -4.765], [-9.436, 1.816, -4.765], [-4.718, 4.539, -4.764], [-6.29, 1.816, -4.764], [-1.571, 4.54, -4.764], [-3.145, 1.817, -4.763], [-7.864, 4.54, -2.798], [-9.436, 1.816, -2.798], [-4.718, 4.54, -2.798], [-6.291, 1.816, -2.798], [-1.573, 4.54, -2.798], [-3.145, 1.816, -2.798], [-6.291, 5.448, -2.226], [-7.864, 2.724, -2.226], [-3.145, 5.448, -2.226], [-4.718, 2.724, -2.226], [0.0, 0.0, -2.226], [-1.573, 2.724, -2.226], [-6.291, 5.448, -0.334], [-7.864, 2.724, -0.334], [-3.145, 5.448, -0.334], [-4.718, 2.724, -0.334], [0.0, 0.0, -0.334], [-1.573, 2.724, -0.334], [-7.864, 4.54, 0.334], [-9.436, 1.816, 0.334], [-4.718, 4.54, 0.334], [-6.291, 1.816, 0.334], [-1.573, 4.54, 0.334], [-3.145, 1.816, 0.334], [-7.864, 4.54, 2.3], [-9.436, 1.816, 2.3], [-4.718, 4.54, 2.3], [-6.291, 1.816, 2.3], [-1.573, 4.54, 2.3], [-3.145, 1.816, 2.3], [-6.291, 5.448, 2.872], [-7.864, 2.724, 2.872], [-3.145, 5.448, 2.872], [-4.718, 2.724, 2.872], [0.0, 0.0, 2.872], [-1.573, 2.724, 2.872], [-6.283, 5.444, 4.765], [-7.863, 2.722, 4.766], [-3.145, 5.451, 4.77], [-4.707, 2.723, 4.764], [-0.008, -0.004, 4.765], [-1.583, 2.723, 4.764], [-7.863, 4.545, 5.41], [-9.449, 1.817, 5.412], [-4.707, 4.532, 5.435], [-6.278, 1.817, 5.411], [-1.584, 4.532, 5.435], [-3.145, 1.812, 5.456], [-0.016, 1.817, 7.365], [-6.274, 1.817, 7.364], [-4.705, 4.528, 7.397], [-1.585, 4.528, 7.396], [-3.145, 1.808, 7.429], [-7.863, 4.547, 7.375], [-7.863, 2.706, 7.888], [-6.266, 0.007, 7.922], [-0.024, 0.008, 7.922], [-4.719, 2.72, 8.012], [-1.572, 2.72, 8.013], [-3.145, 5.436, 8.018], [-7.862, 2.719, 9.761], [-6.278, 0.008, 9.813], [-0.012, 0.009, 9.813], [-7.863, 4.539, 10.212], [-4.741, 2.703, 9.922], [-3.144, 5.416, 9.911], [-1.55, 2.704, 9.923], [-6.333, 1.798, 10.578], [-9.393, 1.802, 10.577], [-4.737, 4.526, 10.636], [-1.551, 4.526, 10.64], [-3.145, 1.785, 10.63], [-7.869, 2.06, 12.967], [-5.175, 5.324, 13.147], [-1.097, 5.342, 13.146], [-3.149, 2.153, 13.376], [-7.887, 0.359, 15.527], [-3.156, 0.141, 15.734], [-5.62, 3.787, 15.698], [-0.727, 3.776, 15.694], [-5.578, 0.212, 18.111], [-0.707, 0.205, 18.103], [-7.845, 2.198, 18.08], [-3.125, 2.088, 18.032], [-5.665, 3.844, 20.659], [-0.692, 3.83, 20.638], [-7.904, 0.509, 20.678], [-3.162, 0.065, 20.338], [-5.447, 0.233, 23.106], [-0.757, 0.19, 23.16], [-7.769, 2.104, 23.384], [-3.134, 2.111, 22.607]]}}], "run_times": ["structure search with the learned potential PET-MAD (136 atoms): 557 s on 16 vCPUs (AMD EPYC).", "r²SCAN relaxation in our DFT code (136 atoms): 303 s on 16 vCPUs (Intel Xeon).", "r²SCAN single point in our DFT code (136 atoms): 847 s on 16 vCPUs (Intel Xeon)."]}